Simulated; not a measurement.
{"formula": "CaZn2Al6", "space_group": "P4/mmm", "property": "Bader charges", "method": {"name": "r²SCAN, with Bader's analysis of the density", "program": "our DFT code", "known_error": "In our tests on over 100 crystals, our DFT code's and VASP's mean charges of an element differed by 0.01 e in the median, and by about 0.3 e at most, in perchlorates, where our DFT code's match a calculation with all the electrons."}, "notes": ["Sites are numbered by element in the order of the structure's list, and are given only where an element's atoms differ by 0.05 e or more.", "A Bader charge is not an oxidation state: in a salt it's usually smaller, and in an alloy it also counts how the atoms share the space.", "Our own script averages the atoms' charges, and gives any maximum of the density on a bond between two like atoms of a non-metal or metalloid to those atoms.", "Electrons between the atoms, as in an electride, count as an atom's unless the density has a maximum there."], "structure": {"cell": {"a": 4.02, "c": 9.847}, "sites": [["Ca", "1a", 0, 0, 0], ["Zn", "2h", 0.5, 0.5, 0.1256], ["Al", "1b", 0, 0, 0.5], ["Al", "1d", 0.5, 0.5, 0.5], ["Al", "4i", 0, 0.5, 0.2936]], "relaxed_in": "r²SCAN", "starting_structure": "a calculated one from the Alexandria database"}, "values": {"mean_charges_e": {"Ca": 1.37, "Zn": -1.23, "Al": 0.18}, "charges_of_unlike_sites_e": {"Al1": 0.1, "Al2": 0.06, "Al3": 0.23}, "mean_basin_volumes_Å3": {"Ca": 14.1, "Zn": 23.8, "Al": 16.2}}, "ground_state": {"method": "r²SCAN", "program": "our DFT code", "energy_above_hull_meV_per_atom": 44, "magnetic_order": "none"}, "run_times": {"this_property": ["Our DFT code, r²SCAN single point with Bader charges (9 atoms, 576 k-points): 18 s on 4 vCPUs (AMD EPYC)."]}}